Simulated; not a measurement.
{"formula": "UHfS4", "space_group": "Imma", "property": "electric field gradients and quadrupole couplings", "method": {"name": "r²SCAN+rVV10", "program": "dft", "known_error": "In our tests on 74 crystals, none a known magnet or with a U, 83 quadrupole couplings lay typically 10% from the measured ones, but small ones can be far off, and in four salts with nearly degenerate d orbitals Fe's Mössbauer splittings were mostly 1.6 to 3 times too large."}, "notes": ["The gradients are for atoms at rest. Vzz is the tensor's principal value of largest size. A coupling is the size of eQVzz/h, for the isotope's tabulated quadrupole moment Q (Stone, IAEA, INDC(NDS)-0833, 2021). A site's number counts its element's sites in the structure's order.", "Spin–orbit coupling is left out, which can move the gradients at and beside U and Hf. In our tests it moved some heavy elements' by next to nothing, and Bi's in Bi₂Se₃ by over half.", "The gradients are those of the magnetic state, whose order, uneven filling of the orbitals or slight distortion can give a site a gradient or an asymmetry that the structure's symmetry forbids. Where it makes a site's atoms differ, the largest is given. An NQR line leaves out the hyperfine field of that order, which would split it.", "The remaining notes are on the crystal's structure and ground state.", "A partly filled 5f shell has several states in r²SCAN, and a calculation can end in one that is up to 0.1 eV per atom above the lowest, with another gap and another ranking of the magnetic orders.", "The ground state's moments on uranium are the spins alone, without the orbital moments that spin–orbit coupling brings. The real moments on uranium, and their order, may be quite different, or they may vanish.", "r²SCAN puts the filled 5f levels of uranium too high and the empty ones too low, which can close a gap, and then makes its magnetic order unreliable.", "r²SCAN+rVV10 can give a metal moments that are too large, or that the real one lacks, and can choose the wrong order."], "caution": "Some of these results are doubtful; see the notes after them.", "values": {"sites": {"U": {"Vzz_1e21_V_per_m2": null}, "Hf": {"Vzz_1e21_V_per_m2": 2.22, "asymmetry": 0.61, "isotope": "177Hf", "quadrupole_coupling_size_MHz": 181, "highest_NQR_line_MHz": 37.2}, "S1": {"Vzz_1e21_V_per_m2": -1.42, "asymmetry": 0.83, "Vzz_axis": "at 74° to its shortest bond (to Hf)", "isotope": "33S", "quadrupole_coupling_size_MHz": 2.38, "highest_NQR_line_MHz": 1.32}, "S2": {"Vzz_1e21_V_per_m2": 1.66, "asymmetry": 0.64, "Vzz_axis": "at 13° to its shortest bond (to Hf)", "isotope": "33S", "quadrupole_coupling_size_MHz": 2.78, "highest_NQR_line_MHz": 1.48}}}, "structure": {"cell": {"a": 7.269, "b": 8.099, "c": 10.654}, "sites": [["U", "4a", 0, 0, 0], ["Hf", "4c", 0.25, 0.25, 0.25], ["S", "8h", 0, 0.0293, 0.2522], ["S", "8i", 0.2457, 0.25, 0.0109]], "relaxed_in": "r²SCAN+rVV10", "starting_structure": "a calculated one from the Alexandria database"}, "ground_state": {"method": "r²SCAN+rVV10", "program": "dft", "energy_above_hull_meV_per_atom": 72, "magnetic_order": "ferromagnetic"}, "notes_on_the_results": {"notes": ["In 10²¹ V/m², Vzz comes out as −21.4 (asymmetry 0.00) at U. That isn't given as a value, since the f shell may be partly filled, and this calculation can't be relied on for which of its orbitals are filled.", "By Löwdin's projections, S1's p orbital along the axis of Vzz holds 1.53 electrons, and the two across it 1.52 each on average; S2's p orbital along the axis of Vzz holds 1.50 electrons, and the two across it 1.50 each on average. These counts move charge from anions to cations, so they compare only between sites with like neighbours, and to about 0.03 electron. In our tests an imbalance of under 0.2 electron followed the gradient poorly.", "At Hf, a coarser mesh of k-points may change the gradient by up to a quarter, or by 0.04 × 10²¹ V/m² where it is small.", "Where the asymmetry is near 1, Vzz's sign and axis say little.", "The remaining notes are on the crystal's structure and ground state.", "The ground state's bands, in r²SCAN+rVV10, touch or overlap only slightly, and that functional can close a real gap.", "Spin–orbit coupling takes the ground state's density of states at the Fermi level from 0.20 to 0.27 per eV per atom."]}, "run_times": {"this_property": ["r²SCAN+rVV10 single point with electric field gradients, 2 runs (12 atoms, spin-polarised): 1.8 min (288 k-points) and 4.1 min (576 k-points) on 16 vCPUs (Intel Xeon).", "r²SCAN+rVV10 single point (12 atoms, 384 k-points, spin-polarised): 90 s on 16 vCPUs (Intel Xeon).", "Together these used 2.0 vCPU-hours."]}}